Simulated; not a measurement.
{"formula": "ScZrIn2", "space_group": "Pmmm", "property": "orbital make-up of the electronic states", "method": {"name": "r²SCAN, with Löwdin's projections of the states", "program": "our DFT code", "known_error": "In our tests on 61 crystals, our DFT code and VASP agreed within 0.05 eV on a centre and 1 point on a share nine times in ten, but another choice of orbitals often changes a share by 10 to 60% of itself, and typically moves a centre by 0.1 eV, or by 0.3 for an early metal's d and 0.7 for a metal's p."}, "notes": ["Our DFT code projects the states on free atoms' orbitals, made orthogonal by Löwdin's method, and our own script averages over energy, so counts and shares are approximate.", "A shell's centre is the mean energy of the middle 80% of its filled states, over all its element's atoms, and its marks are the means around their 10% and 90% points. Its count includes its share of the bonds, so a formally empty shell has one too.", "Energies are from the Fermi level, and states are counted down to −17 eV. A shell may have gaps between its marks, so its centre is a mean and needn't be a level. Weight in a distant band can pull a mark far out, and the centre too.", "Densities of states are of both spins, and are converged to about 5%, except beside narrow peaks and in dips. Those at the Fermi level are averaged over about 0.1 eV, so beside a steep edge they take in its tail.", "The rest of the states lies in shells that aren't named, such as most elements' outer s, or in no orbital, as between the atoms. Most metals' empty p shells aren't projected on, so their neighbours' counts and shares take in part of that weight.", "The d shell of Sc is wide enough to take in part of the neighbours' states, so its weight in the filled states and at the Fermi level can be too high.", "These states are calculated without spin–orbit coupling, which would split In 5p.", "The remaining notes are on the crystal's structure and ground state.", "r²SCAN can give a metal moments that are too large, or that the real one lacks, and can choose the wrong order."], "caution": "The crystal's structure or ground state is in some doubt; see the notes after the results.", "structure": {"cell": {"a": 3.157, "b": 4.402, "c": 6.359}, "sites": [["Sc", "1a", 0, 0, 0], ["Zr", "1c", 0, 0, 0.5], ["In", "2t", 0.5, 0.5, 0.2491]], "relaxed_in": "r²SCAN", "starting_structure": "a calculated one from the Alexandria database"}, "values": {"filled_shells": {"Sc 3d": {"electrons_per_atom": 1.9, "centre_eV": -1.49, "lower_mark_eV": -4.6, "upper_mark_eV": -0.3}, "Zr 4d": {"electrons_per_atom": 3.1, "centre_eV": -1.59, "lower_mark_eV": -4.7, "upper_mark_eV": -0.3}, "In 5s": {"electrons_per_atom": 1.1, "centre_eV": -6.06, "lower_mark_eV": -8.2, "upper_mark_eV": -3.0}, "In 5p": {"electrons_per_atom": 2.4, "centre_eV": -2.68, "lower_mark_eV": -6.4, "upper_mark_eV": -0.8}}, "states_at_the_fermi_level_per_eV_per_atom": 0.51, "mean_states_per_eV_per_atom_in_ranges_from_the_fermi_level": {"−1.5 to 0 eV": 0.68, "−0.3 to 0 eV": 0.56, "0 to 0.3 eV": 0.47, "0 to 1.5 eV": 0.64}, "shares_at_the_fermi_level_percent": {"Zr 4d": 41, "Sc 3d": 35, "In 5p": 17, "In 5s": 2, "the rest": 5}, "states_at_the_fermi_level_per_eV_per_atom_of_its_element": {"Sc 3d": 0.7, "Zr 4d": 0.84, "In 5s": 0.023, "In 5p": 0.17}}, "ground_state": {"method": "r²SCAN", "program": "our DFT code", "energy_above_hull_meV_per_atom": 11, "magnetic_order": "antiferromagnetic", "kind_of_order_is_decided_in_this_method": false}, "notes_on_the_results": {"notes": ["Within 1.5 eV of the Fermi level the density of states, per eV and atom and averaged over about 0.1 eV, is highest (0.95) at the lower end of that range. Within 1.5 eV of the Fermi level it is lowest (0.45) at +0.20 eV.", "The remaining notes are on the crystal's structure and ground state.", "Another structure of this formula, one from Alexandria in space group P4/mmm, lies 9 meV per atom below the crystal.", "The magnetic order is undecided, since the lowest states are too close to rank with confidence."]}, "run_times": {"this_property": ["Our DFT code, r²SCAN single point with density of states (16 atoms, 198 k-points, 924-point k-mesh for the density of states, spin-polarised): 4.0 min on 16 vCPUs (Intel Xeon)."]}}